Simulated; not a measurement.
{"formula": "Sr3Ga3Ge2SbO14", "space_group": "P321", "property": "spin–orbit splittings at the band edges", "method": {"name": "r²SCAN with spin–orbit coupling", "program": "dft", "known_error": "In our tests on 11 semiconductors with no atom heavier than tellurium, r²SCAN's split-off energies were typically 5% under the measured ones (in Carrier and Wei, arXiv:cond-mat/0403409), while its gaps are usually too narrow, and its spin splittings have had only one test against measurement (Sakano et al., arXiv:1205.3005)."}, "notes": ["The bands, and so the gap, were made self-consistent with spin–orbit coupling, with no atom moved.", "Coordinates of k are in the reciprocal axes of the conventional cell.", "The remaining notes are on the crystal's structure and ground state.", "The gap in r²SCAN is typically 20 to 30% too narrow, by our tests."], "structure": {"cell": {"a": 8.38, "c": 5.13}, "sites": [["Sr", "3e", 0.4284, 0, 0], ["Ga", "3f", 0.7548, 0, 0.5], ["Ge", "2d", "1/3", "2/3", 0.4715], ["Sb", "1a", 0, 0, 0], ["O", "2d", "1/3", "2/3", 0.8059], ["O", "6g", 0.0897, 0.2187, 0.769], ["O", "6g", 0.16, 0.6974, 0.3239]], "relaxed_in": "r²SCAN", "starting_structure": "a calculated one from the Materials Cloud three-dimensional crystals database, as copied in the data set Massive Atomic Diversity"}, "values": {"r²SCAN_gap_without_the_coupling_eV": 3.92, "r²SCAN_gap_with_the_coupling_eV": 3.91, "valence_top_at": "near k = (0, 0, 0.42)", "conduction_bottom_at": "Γ", "valence_spin_splitting_meV": 14, "valence_spin_splitting_coefficient_α_eV_Å": 0.21, "conduction_spin_splitting_meV": 0, "conduction_spin_splitting_coefficient_α_eV_Å": "under 0.05"}, "ground_state": {"method": "r²SCAN", "program": "dft", "energy_above_hull_meV_per_atom": 0, "magnetic_order": "none"}, "notes_on_the_results": {"notes": ["Without the coupling, neither edge is a threefold level that lies clear of the other bands, so no split-off energy is given.", "Spins at the valence edge: the band's two branches lie 14 meV apart. The edge lies 0.102 Å⁻¹ from A, where time reversal makes them meet, and 14 meV higher than the band there. Near A they part by 2αk, with a linear coefficient α of 0.21 eV Å along [0 0 1] and next to nothing across it. The spins keep mostly to one axis, along [0 0 1]. Their component along it makes up 100% of their squared length, with each direction of k weighted by its splitting squared. By the same measure, Rashba's pattern makes up 0%.", "Spins at the conduction edge: the band's two branches lie within 1 meV of each other. Near Γ they have no splitting that is linear in k, or one with a coefficient under 0.05 eV Å."]}, "run_times": {"this_property": ["r²SCAN+SOC single point with band energies (23 atoms, 36 k-points, with a search for the band edges over many further k-points): 68 s on 16 vCPUs (AMD EPYC)."]}}